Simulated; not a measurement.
{"formula": "SrCuZn2Al", "space_group": "Imm2", "property": "plasma frequency and Fermi velocity", "method": {"name": "r²SCAN", "program": "The DFT code and BoltzTraP2 26.3.1", "known_error": "In our tests on 28 metals, its plasma frequencies missed the measured ones by 13% in the median and were mostly too high, most of all in the magnets Fe and FeSn, at 1.7 and 2.6 times the measured."}, "notes": ["BoltzTraP2 interpolated the bands from 331 irreducible k-points. The sums over the Fermi surface are at 300 K, without spin–orbit coupling. The plasma frequency is Drude's, unscreened. All electrons are taken to have one mean free path λ, which isn't calculated. Correlations that make electrons heavier are left out."], "structure": {"cell": {"a": 4.246, "b": 4.282, "c": 10.776}, "sites": [["Sr", "2a", 0, 0, 0], ["Cu", "2a", 0, 0, 0.3763], ["Zn", "2a", 0, 0, 0.6146], ["Zn", "2b", 0, 0.5, 0.2544], ["Al", "2b", 0, 0.5, 0.7551]], "relaxed_in": "r²SCAN", "starting_structure": "a calculated one from the Alexandria database"}, "values": {"plasma_frequency_eV": 5.74, "rms_fermi_velocity_1e5_m_per_s": 7.01, "resistivity_times_mean_free_path_1e-16_ohm_m2": 11.3, "lowest_plasma_frequency_eV": 4.98, "highest_plasma_frequency_eV": 6.14, "resistivity_times_mean_free_path_along_best_axis_1e-16_ohm_m2": 9.7, "resistivity_times_mean_free_path_along_worst_axis_1e-16_ohm_m2": 16.1}, "ground_state": {"method": "r²SCAN", "program": "dft", "energy_above_hull_meV_per_atom": 71, "magnetic_order": "none"}, "notes_on_the_results": {"notes": ["The plasma frequency is 6.14 eV along a, 6.03 along b and 4.98 along c, with a root mean square of 5.74. On their own k-mesh, these sums have 0.50 states per eV and atom at the Fermi level.", "The resistivity times λ is 9.70 × 10⁻¹⁶ Ω m² along a, 9.87 along b and 16.1 along c, with a harmonic mean of 11.3."]}, "run_times": {"this_property": ["r²SCAN single point with band energies, 3 runs (5 atoms, 480 k-points): from 19 s (bands at 152 k-points) to 31 s (bands at 320 k-points) on 4 vCPUs (AMD EPYC), summing to 71 s.", "BoltzTraP2, band interpolation and Boltzmann transport, 2 runs (5 atoms, 5 bands): 10 s (331 irreducible k-points) and 11 s (152 irreducible k-points) on 4 vCPUs (Intel Xeon).", "Together these used 6.1 vCPU-minutes."]}}